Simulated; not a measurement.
{"formula": "Li2TaO3", "space_group": "C2/m", "property": "effective masses", "method": {"name": "r²SCAN without spin–orbit coupling or phonons, as the bare bands' conductivity masses, averaged over each edge's carriers at 300 K", "program": "The DFT code and BoltzTraP2 26.3.1"}, "notes": ["A carrier's mass is the harmonic mean over directions.", "The distance to the next band is the least at one k-point, among the states within 0.1 eV of the edge.", "Coordinates of k are in the reciprocal axes of the conventional cell."], "caution": "Some of these results are doubtful; see the notes after them.", "structure": {"cell": {"a": 5.231, "b": 8.78, "c": 5.247, "beta": 108.02}, "sites": [["Li", "2a", 0, 0, 0], ["Li", "2d", 0, 0.5, 0.5], ["Li", "4g", 0, 0.3443, 0], ["Ta", "4h", 0, 0.15, 0.5], ["O", "4i", 0.2545, 0, 0.765], ["O", "8j", 0.2365, 0.1743, 0.274]], "relaxed_in": "r²SCAN", "starting_structure": "a calculated one from the Alexandria database"}, "values": {"electron_mass_mₑ": 2.0, "electron_masses_by_direction_mₑ": {"at 13° from [10−1]": 1.3, "at 13° from [101]": 2.0, "along b": 3.8}, "electron_density_of_states_mass_mₑ": 3.1, "effective_density_of_conduction_states_at_300_K_per_cm3": 1.4e+20, "conduction_bottom_at": "zone-boundary point k = (0.5, 0.5, −0.5)", "distance_to_the_next_conduction_band_eV": 0.76, "hole_mass_mₑ": 1.9, "hole_masses_by_direction_mₑ": {"along b": 1.4, "at 11° from the normal to the bc plane": 1.4, "at 11° from c": 8.2}, "hole_density_of_states_mass_mₑ": 2.3, "effective_density_of_valence_states_at_300_K_per_cm3": 9e+19, "valence_top_at": "zone-boundary point k = (0, 0, 0.5)", "distance_to_the_next_valence_band_eV": "over 3"}, "ground_state": {"method": "r²SCAN", "program": "dft", "energy_above_hull_meV_per_atom": 103, "magnetic_order": "none"}, "notes_on_the_results": {"notes": ["Holes, whose edge lies at the zone-boundary point k = (0, 0, 0.5): 1.36 mₑ along b, 1.37 at 11° from the normal to the bc plane and 8.17 at 11° from c, with a harmonic mean of 1.89. Their density-of-states mass, with all bands and valleys, is 2.35 mₑ. At the edge's own wavevector, the next band lies 3.88 eV lower. Among the states within 0.1 eV of the edge, that vertical distance falls to about 3.70 eV.", "The gap of these bands, 0.68 eV, is well under HSE06's with spin–orbit coupling, 1.46, so their edges may be other states than the real ones, or have other shapes.", "The remaining notes are on the crystal's structure and ground state.", "At its size, the gap in r²SCAN is typically 20 to 40% too narrow, by our tests, and can be under half the real one."], "on_the_method": {"known_error": "These bands' gap is far from HSE06's, which our tests don't cover, and a light band's mass can then be off by a factor of two or more."}}, "run_times": {"this_property": ["r²SCAN single point with band energies, 4 runs (12 atoms, 192 k-points): from 7 s (bands at 150 k-points) to 11 s (bands at 320 k-points) on 16 vCPUs (AMD EPYC), summing to 36 s.", "r²SCAN single point with band energies (12 atoms, 192 k-points, bands at 94 k-points): 14 s on 4 vCPUs (AMD EPYC).", "BoltzTraP2, band interpolation and Boltzmann transport (12 atoms, 2 bands, 503 irreducible k-points): 12 s on 4 vCPUs (AMD EPYC).", "Together these used 11 vCPU-minutes."]}}